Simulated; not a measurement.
{"formula": "LiVO(PO4)", "space_group": "P-1", "property": "Bader charges", "method": {"name": "r²SCAN+U (U = 1 eV on V), with Bader's analysis of the density", "program": "our DFT code", "known_error": "In our tests on over 100 crystals, our DFT code's and VASP's mean charges of an element differed by 0.01 e in the median, and by about 0.3 e at most, in perchlorates, where our DFT code's match a calculation with all the electrons."}, "notes": ["Sites are numbered by element in the order of the structure's list, and are given only where an element's atoms differ by 0.05 e or more.", "A Bader charge is not an oxidation state: in a salt it's usually smaller, and in an alloy it also counts how the atoms share the space.", "Our own script averages the atoms' charges, and gives any maximum of the density on a bond between two like atoms of a non-metal or metalloid to those atoms.", "The remaining notes are on the crystal's structure and ground state.", "r²SCAN+U can choose the wrong magnetic order, or give one to a crystal that really has none.", "A U can give moments to a compound with one d electron that really has none, as it does the metal SrVO₃, and VO₂, whose ions really pair."], "caution": "The crystal's structure or ground state is in some doubt; see the notes after the results.", "values": {"mean_charges_e": {"Li": 0.92, "V": 2.25, "P": 3.89, "O": -1.41}, "charges_of_unlike_sites_e": {"O1": -1.51, "O2": -1.51, "O3": -1.53, "O4": -1.52, "O5": -1.01, "O6": -1.01, "O7": -1.49, "O8": -1.5, "O9": -1.51, "O10": -1.51}, "mean_basin_volumes_Å3": {"Li": 3.3, "V": 7.0, "P": 2.7, "O": 14.3}}, "structure": {"cell": {"a": 6.833, "b": 7.123, "c": 7.823, "alpha": 90.01, "beta": 88.63, "gamma": 62.93}, "sites": [["Li", "2i", 0.1904, 0.3191, 0.4298], ["Li", "2i", 0.2943, 0.7898, 0.0721], ["V", "2i", 0.2508, 0.5292, 0.7661], ["V", "2i", 0.2553, 0.0256, 0.7368], ["P", "2i", 0.2322, 0.7418, 0.4079], ["P", "2i", 0.2701, 0.2526, 0.0933], ["O", "2i", 0.0544, 0.4126, 0.1793], ["O", "2i", 0.0706, 0.85, 0.2633], ["O", "2i", 0.1454, 0.6167, 0.5241], ["O", "2i", 0.2437, 0.0811, 0.9913], ["O", "2i", 0.2268, 0.7589, 0.8326], ["O", "2i", 0.2676, 0.2415, 0.674], ["O", "2i", 0.2674, 0.9032, 0.5131], ["O", "2i", 0.3672, 0.3642, 0.9745], ["O", "2i", 0.423, 0.157, 0.2452], ["O", "2i", 0.4435, 0.5903, 0.3133]], "relaxed_in": "r²SCAN+U (U = 1 eV on V)", "starting_structure": "a calculated one from the Materials Project"}, "ground_state": {"method": "r²SCAN+U", "program": "our DFT code", "energy_above_hull_meV_per_atom": 11, "magnetic_order": "antiferromagnetic"}, "notes_on_the_results": {"notes": ["The remaining notes are on the crystal's structure and ground state.", "The crystal lies 11 meV per atom above another structure of this formula, one from the Materials Project in space group Pnma."]}, "run_times": {"this_property": ["Our DFT code, r²SCAN+U single point with Bader charges (32 atoms, 120 k-points, spin-polarised): 1.9 min on 16 vCPUs (AMD EPYC)."]}}